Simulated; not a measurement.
{"formula": "CsKHfS3", "space_group": "C2/c", "property": "effective masses", "method": {"name": "r²SCAN+rVV10 without spin–orbit coupling or phonons, as the bare bands' conductivity masses, averaged over each edge's carriers at 300 K", "program": "The DFT code and BoltzTraP2 26.3.1", "known_error": "In our tests against HSE06 with spin–orbit coupling, r²SCAN's mean masses were 8% off for the electrons of 12 semiconductors and 13% off for the holes of nine, which were mostly too light."}, "notes": ["A carrier's mass is the harmonic mean over directions.", "The distance to the next band is the least at one k-point, among the states within 0.1 eV of the edge.", "Values are capped at 50 mₑ. A heavier mass is only rough, and the interpolation's noise can make it far too light.", "Coordinates of k are in the reciprocal axes of the conventional cell.", "The remaining notes are on the crystal's structure and ground state.", "The gap in r²SCAN+rVV10 is typically 20 to 30% too narrow, by our tests."], "caution": "Some of these results are doubtful; see the notes after them.", "structure": {"cell": {"a": 7.404, "b": 14.793, "c": 6.873, "beta": 102.64}, "sites": [["Cs", "4e", 0, 0.2565, 0.25], ["K", "4e", 0, 0.5896, 0.25], ["Hf", "4e", 0, 0.9529, 0.25], ["S", "4e", 0, 0.7936, 0.25], ["S", "8f", 0.217, 0.0398, 0.5038]], "relaxed_in": "r²SCAN+rVV10", "starting_structure": "a calculated one from the Alexandria database"}, "values": {"electron_mass_mₑ": 1.8, "electron_masses_by_direction_mₑ": {"at 9° from [10−1]": 1.1, "at 5° from [101]": 2.3, "along b": 3.1}, "electron_density_of_states_mass_mₑ": 2.8, "effective_density_of_conduction_states_at_300_K_per_cm3": 1.2e+20, "conduction_bottom_at": "near k = (0.22, 1, 0.28)", "distance_to_the_next_conduction_band_eV": 0.44, "hole_mass_mₑ": 1.6, "hole_masses_by_direction_mₑ": {"at 12° from c": 0.77, "at 12° from the normal to the bc plane": 1.8, "along b": "over 50"}, "hole_density_of_states_mass_mₑ": 3.3, "effective_density_of_valence_states_at_300_K_per_cm3": 1.5e+20, "valence_top_at": "near k = (0, 0.5, 0)", "distance_to_the_next_valence_band_eV": 0.08}, "ground_state": {"method": "r²SCAN+rVV10", "program": "dft", "energy_above_hull_meV_per_atom": 21, "magnetic_order": "none"}, "notes_on_the_results": {"notes": ["Holes, whose edge lies at a point near k = (0, 0.5, 0): 0.77 mₑ at 12° from c, 1.78 at 12° from the normal to the bc plane and 260 along b, with a harmonic mean of 1.60. Their density-of-states mass, with all bands and valleys, is 3.27 mₑ. At the edge's own wavevector, the next band lies 0.16 eV lower. Among the states within 0.1 eV of the edge, that vertical distance falls to about 0.08 eV.", "HSE06 puts the valence top at Γ, so the holes' masses may differ from these."]}, "run_times": {"this_property": ["r²SCAN+rVV10 single point with band energies, 6 runs (12 atoms, 24 k-points): from 10 s (bands at 43 k-points) to 50 s (bands at 280 k-points) on 16 vCPUs (Intel Xeon), summing to 2.2 min.", "r²SCAN+rVV10 single point with band energies (12 atoms, 24 k-points, bands at 1 k-point): 8 s on 4 vCPUs (Intel Xeon).", "BoltzTraP2, band interpolation and Boltzmann transport (12 atoms, 5 bands, 600 irreducible k-points): 21 s on 4 vCPUs (Intel Xeon).", "Together these used 38 vCPU-minutes."]}}